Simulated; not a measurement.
{"formula": "Sr2Zn3Ga4Sn", "space_group": "P-4m2", "property": "orbital make-up of the electronic states", "method": {"name": "r²SCAN, with Löwdin's projections of the states", "program": "our DFT code", "known_error": "In our tests on 61 crystals, our DFT code and VASP agreed within 0.05 eV on a centre and 1 point on a share nine times in ten, but another choice of orbitals often changes a share by 10 to 60% of itself, and typically moves a centre by 0.1 eV, or by 0.3 for an early metal's d and 0.7 for a metal's p."}, "notes": ["Our DFT code projects the states on free atoms' orbitals, made orthogonal by Löwdin's method, and our own script averages over energy, so counts and shares are approximate.", "A shell's centre is the mean energy of the middle 80% of its filled states, over all its element's atoms, and its marks are the means around their 10% and 90% points. Its count includes its share of the bonds, so a formally empty shell has one too.", "In our tests against measurement (in arXiv:1505.05245 and arXiv:2007.11150), r²SCAN put the d states of Zn and Cd 1.6 to 3.2 eV too high.", "Energies are from the Fermi level, and states are counted down to −17 eV. A shell may have gaps between its marks, so its centre is a mean and needn't be a level. Weight in a distant band can pull a mark far out, and the centre too.", "Densities of states are of both spins, and are converged to about 5%, except beside narrow peaks and in dips. Those at the Fermi level are averaged over about 0.1 eV, so beside a steep edge they take in its tail.", "The rest of the states lies in shells that aren't named, such as most elements' outer s, or in no orbital, as between the atoms. Most metals' empty p shells aren't projected on, so their neighbours' counts and shares take in part of that weight.", "The empty d shell of Sr is projected on for the shares, and not for the counts.", "The d shell of Sr is wide enough to take in part of the neighbours' states, so its weight at the Fermi level can be too high.", "These states are calculated without spin–orbit coupling, which would split Sn 5p."], "structure": {"cell": {"a": 4.342, "c": 11.256}, "sites": [["Sr", "2g", 0, 0.5, 0.2608], ["Zn", "1a", 0, 0, 0], ["Zn", "2g", 0, 0.5, 0.6279], ["Ga", "1c", 0.5, 0.5, 0.5], ["Ga", "1d", 0, 0, 0.5], ["Ga", "2g", 0, 0.5, 0.8511], ["Sn", "1b", 0.5, 0.5, 0]], "relaxed_in": "r²SCAN", "starting_structure": "a calculated one from the Alexandria database"}, "values": {"filled_shells": {"Zn 3d": {"electrons_per_atom": 10.0, "centre_eV": -7.6, "lower_mark_eV": -7.9, "upper_mark_eV": -7.3}, "Ga 4s": {"electrons_per_atom": 1.4, "centre_eV": -6.26, "lower_mark_eV": -9.4, "upper_mark_eV": -2.2}, "Ga 4p": {"electrons_per_atom": 2.9, "centre_eV": -2.74, "lower_mark_eV": -7.2, "upper_mark_eV": -0.6}, "Sn 5s": {"electrons_per_atom": 1.3, "centre_eV": -8.0, "lower_mark_eV": -10.4, "upper_mark_eV": -3.2}, "Sn 5p": {"electrons_per_atom": 2.9, "centre_eV": -3.8, "lower_mark_eV": -7.9, "upper_mark_eV": -1.1}}, "states_at_the_fermi_level_per_eV_per_atom": 0.27, "mean_states_per_eV_per_atom_in_ranges_from_the_fermi_level": {"−1.5 to 0 eV": 0.38, "−0.3 to 0 eV": 0.29, "0 to 0.3 eV": 0.26, "0 to 1.5 eV": 0.28}, "shares_at_the_fermi_level_percent": {"Ga 4p": 50, "Sr 4d": 22, "Ga 4s": 6, "Sn 5p": 6, "Sn 5s": 1, "Zn 3d": 1, "the rest": 13}, "states_at_the_fermi_level_per_eV_per_atom_of_its_element": {"Sr 4d": 0.3, "Zn 3d": 0.011, "Ga 4s": 0.04, "Ga 4p": 0.34, "Sn 5s": 0.04, "Sn 5p": 0.16}}, "ground_state": {"method": "r²SCAN", "program": "our DFT code", "energy_above_hull_meV_per_atom": 47, "magnetic_order": "none"}, "notes_on_the_results": {"notes": ["Within 1.5 eV of the Fermi level the density of states, per eV and atom and averaged over about 0.1 eV, is highest (0.56) at the upper end of that range. Within 1.5 eV of the Fermi level it is lowest (0.18) at +0.45 eV."]}, "run_times": {"this_property": ["Our DFT code, r²SCAN single point with density of states, 2 runs (10 atoms, 256 k-points, 1,350-point k-mesh for the density of states): 23 to 34 s each on 16 vCPUs (AMD EPYC).", "Of these, the runs added for the analysis of the shells (methods run: r²SCAN) used 6.1 vCPU-minutes.", "Of these, the runs added for the analysis of the Fermi level (methods run: r²SCAN) used 9.1 vCPU-minutes.", "A calculation may also rest on runs that weren't added for it."]}}